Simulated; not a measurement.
{"formula": "Ta3SBr4Cl3", "space_group": "P3m1", "property": "electric field gradients and quadrupole couplings", "method": {"name": "r²SCAN+rVV10", "program": "dft", "known_error": "In our tests on 74 crystals, 83 quadrupole couplings of various elements lay typically 10% from the measured ones, and within 25% four times in five, though small ones can be far off."}, "notes": ["The gradients are for atoms at rest. Vzz is the tensor's principal value of largest size. A coupling is the size of eQVzz/h, for the isotope's tabulated quadrupole moment Q (Stone, IAEA, INDC(NDS)-0833, 2021). A site's number counts its element's sites in the structure's order.", "Spin–orbit coupling is left out, which can move the gradients at and beside Ta. In our tests it moved some heavy elements' by next to nothing, and Bi's in Bi₂Se₃ by over half.", "The remaining notes are on the crystal's structure and ground state.", "The gap of a halide in r²SCAN+rVV10 is typically 25 to 35% too narrow, by our tests."], "caution": "Some of these results are doubtful; see the notes after them.", "values": {"sites": {"Ta": {"Vzz_1e21_V_per_m2": -20.2, "asymmetry": 0.08, "isotope": "181Ta", "quadrupole_coupling_size_MHz": 1545, "highest_NQR_line_MHz": 331}, "S": {"Vzz_1e21_V_per_m2": -1.23, "asymmetry": 0.0, "isotope": "33S", "quadrupole_coupling_size_MHz": 2.07, "highest_NQR_line_MHz": 1.03}, "Br1": {"Vzz_1e21_V_per_m2": -7.99, "asymmetry": 0.0, "isotope": "79Br", "quadrupole_coupling_size_MHz": 59.6, "highest_NQR_line_MHz": 29.8}, "Br2": {"Vzz_1e21_V_per_m2": -19.2, "asymmetry": 0.92, "isotope": "79Br", "quadrupole_coupling_size_MHz": 143, "highest_NQR_line_MHz": 81.1}, "Cl": {"Vzz_1e21_V_per_m2": -6.35, "asymmetry": 0.33, "Vzz_axis": "at 89° to its shortest bond (to Ta)", "isotope": "35Cl", "quadrupole_coupling_size_MHz": 12.5, "highest_NQR_line_MHz": 6.39}}}, "structure": {"cell": {"a": 6.987, "c": 6.19}, "sites": [["Ta", "3d", 0.1341, 0.8659, 0], ["S", "1a", 0, 0, 0.2833], ["Br", "1b", "1/3", "2/3", 0.7678], ["Br", "3d", 0.5024, 0.4976, 0.2316], ["Cl", "3d", 0.8345, 0.1655, 0.7485]], "relaxed_in": "r²SCAN+rVV10", "starting_structure": "a calculated one, made by putting other elements into a structure from the Materials Project or the Crystallography Open Database and relaxing it with the learned potential PET-OMat"}, "ground_state": {"method": "r²SCAN+rVV10", "program": "dft", "energy_above_hull_meV_per_atom": 0, "magnetic_order": "none"}, "notes_on_the_results": {"notes": ["By Löwdin's projections, Cl's p orbital along the axis of Vzz holds 1.82 electrons, and the two across it 1.71 each on average. These counts move charge from anions to cations, so they compare only between sites with like neighbours, and to about 0.03 electron. In our tests an imbalance of under 0.2 electron followed the gradient poorly.", "Where the asymmetry is near 1, Vzz's sign and axis say little."]}, "run_times": {"this_property": ["r²SCAN+rVV10 single point with electric field gradients (11 atoms, 162 k-points): 27 s on 4 vCPUs (Intel Xeon).", "r²SCAN+rVV10 single point (11 atoms, 162 k-points): 24 s on 4 vCPUs (Intel Xeon).", "Together these used 3.4 vCPU-minutes."]}}